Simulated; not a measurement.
{"formula": "Cs3TbF6", "space_group": "Fm-3m", "property": "relaxed structure and formation energy", "method": {"name": "r²SCAN", "program": "our DFT code", "known_error": "On compounds of trivalent lanthanides with 4f in the core in our tests, it missed measured volumes by 1.5% and five formation enthalpies by 0.1 eV per atom on average. Its competing phases and elements may have used one too. Put on one zero, their energies agreed within 0.13 meV per atom in nine of ten, but about one magnetic run in fifty ended in another state."}, "notes": ["A learned potential took the relaxation's first steps, and DFT finished it. No distortion of lower symmetry was looked for, except any that an order of spins or orbitals brings, so the crystal may be unstable against one.", "The hull is built from a list of measured and predicted phases of these elements, in the same method. Most of those were relaxed by a learned potential and then loosely by DFT, which in a few left the potential's cell as it was.", "A label such as Cs1 counts that element's sites, in the structure's order.", "A real form can lie above another if it is made at high pressure or temperature. DFT can also misrank two forms, as r²SCAN puts rutile above anatase, and hcp Co above bcc.", "Tb is calculated as trivalent, with its 4f electrons held in the core, so their moment and levels are left out. Its PAW file is pslibrary's, regenerated with an added f projector that was set by agreement with VASP.", "The gap in r²SCAN is usually too narrow, but the 4f levels that are left out, above all Pr's and Tb's, can really lie inside a wide gap, and make the real one narrower still."], "caution": "Some of these results are doubtful; see the notes after them.", "values": {"formation_energy_eV_per_atom": -3.527, "energy_above_hull_meV_per_atom": 38, "band_gap_eV": 6.55, "gap_is_direct": false, "least_direct_gap_eV": 6.59, "density_g_per_cm3": 4.52, "volume_Å3_per_atom": 24.7, "magnetic_order_without_4f_moments": "none", "dimensions_of_bonding": 3, "is_polar": false, "nearest_neighbours_Å": {"Tb–F": 2.18, "Cs–F": 2.8}, "neighbours": {"Cs1": "6 F at 2.80 Å [CsF₆ octahedron]", "Cs2": "12 F at 3.54 Å [CsF₁₂ cuboctahedron]", "Tb": "6 F at 2.18 Å [TbF₆ octahedron]", "F": "1 Tb at 2.18 Å and 5 Cs (1 at 2.80 and 4 at 3.54 Å)"}, "lowest_mixture_of_other_formulas": [{"formula": "Cs2TbF5", "space_group": "Pnma", "share_of_atoms": 0.8, "formation_energy_eV_per_atom": -3.738, "structure_is_by_analogy": true}, {"formula": "CsF", "space_group": "Fm-3m", "share_of_atoms": 0.2, "formation_energy_eV_per_atom": -2.856, "structure_is_from": "the Materials Project"}], "energy_above_that_mixture_meV_per_atom": 35}, "measured": ["Measured: volume 23.53 Å³/atom (diffraction)."], "structure": {"cell": {"a": 9.96}, "sites": [["Cs", "4a", 0, 0, 0], ["Cs", "8c", 0.25, 0.25, 0.25], ["Tb", "4b", 0.5, 0.5, 0.5], ["F", "24e", 0.2812, 0, 0]], "relaxed_in": "r²SCAN", "before_relaxation": {"source": "a calculated one from the Materials Project", "space_group": "Fm-3m", "cell": {"a": 9.943}, "sites": [["Cs", "4a", 0, 0, 0], ["Cs", "8c", 0.25, 0.25, 0.25], ["Tb", "4b", 0.5, 0.5, 0.5], ["F", "24e", 0.281, 0, 0]]}}, "notes_on_the_results": {"notes": ["The formation energy is relative to bcc Cs, hcp Tb (with weak ferromagnetic 5d moments in r²SCAN; another order or stacking of that metal may lie slightly lower) and F₂ molecules.", "The crystal lies 38 meV per atom above another structure of this formula, one from OQMD in space group P2_1/c. That structure has a formation energy of −3.564 eV per atom and 23.9 Å³ per atom, and is listed with 20 atoms in its primitive cell. On its own mesh of k-points, that structure's gap is 7.1 eV in r²SCAN.", "The relaxed crystal is itself among the listed phases, one from the Materials Project, and the Materials Project or the COD lists a sample in its space group.", "Formation energies here have false steps from one lanthanide to the next. The energy above the hull mostly cancels these steps. These calculations overstate the lanthanides' contraction. In our r²SCAN tests against measured cells, insulators' volumes were typically 2% too large with Pr or Nd and 1 to 2% too small with Dy to Tm, against 0.5% too large with Y, La or Lu.", "No moments survive from a start with parallel spins.", "The band gap is indirect, from X to Γ. The least direct gap lies at Γ."]}, "run_times": {"relaxation_and_ground_state": ["The learned potential PET-OMat, first guess at the structure, which DFT may not use (10 atoms): 8 s on 4 vCPUs (AMD EPYC).", "Our DFT code, r²SCAN single point, 2 runs (10 atoms): 5 s (6×6×6 k-mesh) and 11 s (4×4×4 k-mesh, spin-polarised) on 4 vCPUs (AMD EPYC).", "Our DFT code, r²SCAN relaxation (10 atoms, 4×4×4 k-mesh, 5 steps): 7 s on 4 vCPUs (AMD EPYC).", "Our DFT code, r²SCAN single point with band energies, 2 runs (10 atoms, 4×4×4 k-mesh): 5 s (bands at 5 k-points) and 8 s (bands at 20 k-points) on 4 vCPUs (AMD EPYC).", "Together these used 2.9 vCPU-minutes."]}}